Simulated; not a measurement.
{"material": "Dy on InAlAs₂(001)", "family": "semiconductors under one contact", "design": {"semiconductor": "InAlAs2", "face": "(001)", "contact": "Dy"}, "name": "Dy on InAlAs₂(001)", "semiconductor": "InAlAs2", "semiconductor_face": "(001)", "contact": "Dy", "contact_structure": "hcp", "contact_space_group": "P6_3/mmc", "spin": "none, so any magnetic order is left out", "terminating_element": null, "segregated_element": null, "method": "Periodic cells of alternating semiconductor and contact, each with two interfaces and its own orientation of the contact, which takes the strain. The learned potential PET-MAD chose each cell's endings and arrangement. Our DFT code then relaxed all but the semiconductor's middle in r²SCAN (PAW, 480 eV). A barrier joins r²SCAN's Fermi level to the bulk's HSE06 band edges through the electrostatic potential in that middle, with spin–orbit coupling in the valence edge. It and the interface energy are means of the cell's two interfaces. The interface energy is against the bulk semiconductor and the strained contact, whose strain energy is the learned potential's, at the chemical potentials given, which are in the middle of any range that is left free, and against the pure element for any added atoms. That with no reservoir has each cell at the potentials that favour it least, of those that the two crystals allow with the difference between the two mixed elements held as given. A relaxation has settled once its forces are under 0.12 eV/Å and the next step promises under 0.03 eV, or once they are under 0.35 eV/Å and two steps have gained under 0.03 eV.", "check_against_measurements": {"summary": "The calculated electron barriers were compared with 84 published values, for cleanly laid metals and a few silicides on 16 semiconductors, and their difference between two semiconductors under one contact was 0.42 eV off (root mean square), or 0.38 eV without two partly finished cases. Diamond, SiC, GaN and ZnO were then set aside, as their barriers had been 0.6 to 1.2 eV off in separate checks of changing the contact, and on the other eleven it was 0.30 eV off, against 0.58 eV for predicting none, with barriers that were 0.16 eV too low on average, and nearly 0.4 eV on ZnS, ZnTe and CdTe. The difference between two contacts on one III–V crystal was worse than predicting none, and so was that between two nitrides or other such compounds on Si or Ge. On Ge, counting a later comparison, six of the seven contacts that were calculated under 0.35 eV measure 0.49 to 0.60. The ordered alloys, InAs, GaSb, AlSb, AlP, BP, BAs, BeTe, CdSe, the polar faces of CdS, compound contacts on any of these but Si and Ge, hole barriers, interface energies and the effect of changing the face are unchecked.", "properties": {"electron barrier": {"bar": "missed, with an error in a change of 0.42 eV, against a bar of 0.40 and 1.50 for predicting no change, once two partly finished cases are counted", "least_change_taken_as_resolved": "0.45 eV"}}, "failed": {"a barrier's change between two contacts on one III–V crystal": "an error in a change of 0.22 eV, against a bar of 0.40 and 0.17 for predicting no change", "a barrier's change between two nitrides or other such compounds on Si or Ge": "an error in a change of 0.36 eV, against a bar of 0.40 and 0.26 for predicting no change"}}, "known_limit": "Where our DFT code holds a lanthanide's 4f shell in the core, it uses pslibrary's PAW files with an added f projector. That projector was set by agreement with VASP, so a repeat in VASP isn't wholly independent.", "notes": ["arsenic's chemical potential is against its layers as r²SCAN relaxed them, which lie much further apart than in grey arsenic", "the 4f electrons of Dy are held in the core, as for a trivalent atom", "every interface is clean and at 0 K; the search lets the outer 3 to 4 Å of each crystal mix, which for a reactive metal can take up most or all of the contact, as that may be only 11 Å thick", "the search is short and can miss the lowest arrangement, and the barriers have no image lowering or band bending", "the k-mesh is shifted to leave out the zone's centre, so states at a band's very edge aren't sampled; a negative barrier means that the Fermi level lies in the band, and its size is rough", "VASP supplied the band edges' small steps from the k-mesh to the true extrema, and the spin–orbit shift", "the learned potential was given Y in place of Dy", "the two mixed elements' chemical potentials differ as the energies of formation of InAs and AlAs do, or as nearly as the contact allows", "InAlAs₂ is an ordered crystal, which stands for the alloy with equal parts"], "caution": "Some of these results are doubtful; see the notes after them.", "electron_barrier_eV": 0.15, "hole_barrier_eV": 1.21, "hse06_band_gap_eV": 1.36, "interface_energy_J_per_m2": null, "interface_energy_with_no_reservoir_J_per_m2": null, "values_are": "means over the cells", "cells_without_a_result": 0, "barrier_standard_error_eV": 0.22, "barrier_standard_error_is": "from these cells' scatter", "chemical_potentials_against_the_elements_eV": {"In": -0.37, "Al": -0.85, "As": -0.37, "Dy": 0.0}, "cells": [{"contact_face": "(10-10)", "contact_strains_percent": [2.4, -0.3], "area_angstrom2": 103.6, "formula": "Al24As56Dy39In24", "electron_barrier_eV": -0.08, "hole_barrier_eV": 1.44, "interface_energy_J_per_m2": null, "rough_electron_barriers_at_the_semiconductors_upper_and_lower_faces_from_the_field_in_its_middle_eV": [-0.21, 0.06], "k_mesh": [4, 2, 1], "largest_force_eV_per_angstrom": 0.052, "relaxation_settled": true, "thickest_mixed_layer_angstrom": 6.4, "contact_atoms": 39, "contact_atoms_over_3.6_angstrom_from_the_semiconductors": 1, "structure_from_the_learned_potential": {"lattice_angstrom": [[4.156, 8.311, 0.0], [-8.311, 8.311, 0.0], [-1.742, 5.231, 35.761]], "species": ["As", "As", "Dy", "As", "Dy", "Dy", "Dy", "In", "In", "Dy", "Dy", "As", "As", "Dy", "As", "Dy", "As", "Dy", "Dy", "In", "In", "Dy", "Dy", "Dy", "Dy", "As", "As", "As", "As", "As", "As", "In", "Al", "Al", "Al", "Al", "Al", "Al", "In", "As", "As", "As", "As", "As", "As", "In", "In", "In", "In", "In", "In", "As", "As", "As", "As", "As", "As", "Al", "Al", "Al", "Al", "Al", "Al", "As", "As", "As", "As", "As", "As", "In", "In", "In", "In", "In", "In", "As", "As", "As", "As", "As", "As", "Al", "Al", "Al", "Al", "Al", "Al", "As", "As", "As", "As", "As", "As", "In", "In", "In", "In", "In", "In", "As", "As", "As", "As", "As", "As", "Al", "Al", "Al", "Al", "Al", "Al", "Dy", "Dy", "Dy", "Dy", "Dy", "Dy", "As", "As", "As", "As", "As", "As", "Dy", "Dy", "Dy", "Dy", "Dy", "Dy", "Dy", "Dy", "Dy", "As", "Dy", "Dy", "Dy", "Dy", "Dy", "Dy", "Dy", "Dy", "Dy", "Dy"], "cartesian_positions_angstrom": [[0.456, 1.709, -15.861], [0.848, 7.811, -15.722], [-5.325, 11.129, -15.055], [-2.475, 10.275, -15.19], [-2.325, 7.367, -14.948], [3.939, 7.48, -14.73], [-1.721, 13.024, -14.758], [-2.763, 4.193, -14.633], [-5.477, 7.759, -13.893], [1.084, 5.971, -13.368], [0.206, 9.693, -13.453], [-5.912, 11.697, -12.355], [2.916, 8.151, -12.305], [-0.422, 2.642, -13.144], [-1.436, 7.656, -12.209], [-3.442, 9.9, -12.351], [-1.4, 11.876, -12.091], [-3.735, 13.729, -11.933], [-4.0, 6.052, -11.753], [1.154, 11.447, -11.019], [-0.852, 5.115, -11.01], [-5.99, 12.061, -9.552], [1.927, 8.646, -9.764], [-1.904, 8.038, -9.416], [-6.872, 8.821, -10.923], [-0.084, 2.191, -8.919], [-4.394, 9.484, -9.576], [-1.942, 14.728, -9.795], [0.277, 6.28, -8.673], [-3.918, 6.014, -8.695], [-0.204, 10.291, -8.628], [-2.644, 11.731, -9.476], [0.041, 12.341, -7.246], [-4.362, 8.138, -7.44], [-4.038, 12.74, -7.175], [0.033, 0.201, -7.387], [-0.031, 4.174, -7.312], [0.017, 8.317, -7.02], [3.809, 6.376, -8.976], [-2.001, 12.481, -5.866], [-6.282, 8.324, -5.947], [-6.218, 12.414, -5.969], [2.159, 8.341, -5.898], [-2.048, 4.149, -5.919], [-2.221, 8.301, -5.99], [-2.078, 10.389, -4.298], [-6.233, 6.233, -4.298], [-6.233, 10.389, -4.298], [2.078, 6.233, -4.298], [2.078, 10.389, -4.298], [-2.078, 6.233, -4.298], [0.0, 10.389, -2.695], [-4.156, 6.233, -2.695], [-4.156, 10.389, -2.695], [-4.156, 14.545, -2.695], [0.0, 2.078, -2.695], [0.0, 6.233, -2.695], [0.0, 12.467, -1.348], [-4.156, 8.311, -1.348], [-4.156, 12.467, -1.348], [0.0, 0.0, -1.348], [0.0, 4.156, -1.348], [0.0, 8.311, -1.348], [-2.078, 12.467, 0.0], [-6.233, 8.311, 0.0], [-6.233, 12.467, 0.0], [2.078, 8.311, 0.0], [-2.078, 4.156, 0.0], [-2.078, 8.311, 0.0], [-2.078, 10.389, 1.603], [-6.233, 6.233, 1.603], [-6.233, 10.389, 1.603], [2.078, 6.233, 1.603], [2.078, 10.389, 1.603], [-2.078, 6.233, 1.603], [0.0, 10.389, 3.206], [-4.156, 6.233, 3.206], [-4.156, 10.389, 3.206], [-4.156, 14.545, 3.206], [0.0, 2.078, 3.206], [0.0, 6.233, 3.206], [0.0, 12.467, 4.554], [-4.156, 8.311, 4.554], [-4.156, 12.467, 4.554], [0.0, 0.0, 4.554], [0.0, 4.156, 4.554], [0.0, 8.311, 4.554], [-2.079, 12.465, 5.963], [-6.238, 8.291, 5.946], [-6.238, 12.443, 5.91], [2.082, 8.324, 5.907], [-2.078, 4.169, 5.952], [-2.079, 8.297, 5.96], [2.056, 6.231, 7.435], [-6.262, 10.385, 7.499], [2.091, 10.38, 7.497], [-2.082, 10.377, 7.546], [-2.062, 6.226, 7.568], [-2.121, 14.549, 7.557], [-4.264, 14.471, 9.236], [-0.01, 2.091, 9.243], [-4.227, 10.376, 9.252], [-4.18, 6.225, 9.283], [0.09, 6.26, 9.26], [0.06, 10.286, 9.256], [-3.391, 12.428, 10.34], [-7.82, 8.274, 10.394], [-0.787, 8.266, 10.427], [-0.658, 4.182, 10.413], [-0.362, 12.391, 10.469], [-3.752, 8.319, 10.544], [-6.214, 10.405, 11.836], [2.021, 6.181, 11.788], [1.968, 10.329, 11.875], [-6.182, 6.361, 11.944], [-2.219, 6.049, 12.111], [-2.086, 10.362, 12.192], [-4.311, 12.457, 12.654], [4.044, 8.243, 12.81], [-0.036, 8.251, 12.81], [0.01, 4.052, 12.802], [0.061, 12.347, 12.928], [-4.251, 8.339, 13.024], [2.022, 8.276, 14.854], [-6.729, 8.865, 15.183], [-3.907, 10.662, 14.984], [-4.698, 5.945, 15.026], [-1.899, 7.787, 15.03], [-3.905, 14.255, 14.822], [-1.758, 3.976, 15.278], [-0.422, 10.629, 15.264], [1.556, 4.402, 15.248], [-4.227, 8.337, 16.826], [0.22, 7.648, 17.479], [-2.361, 12.534, 17.518], [-0.639, 1.299, 17.736], [-3.107, 5.919, 17.998], [-5.521, 10.794, 18.042], [-5.2, 14.473, 17.982], [0.655, 10.952, 18.56], [-6.158, 7.405, 18.767], [0.13, 4.559, 18.641], [-2.391, 9.389, 18.9]]}, "structure_relaxed_in_r2scan": {"lattice_angstrom": [[4.156, 8.311, 0.0], [-8.311, 8.311, 0.0], [-1.742, 5.203, 35.6]], "species": ["As", "As", "Dy", "As", "Dy", "Dy", "Dy", "In", "In", "Dy", "Dy", "As", "As", "Dy", "As", "Dy", "As", "Dy", "Dy", "In", "In", "Dy", "Dy", "Dy", "Dy", "As", "As", "As", "As", "As", "As", "In", "Al", "Al", "Al", "Al", "Al", "Al", "In", "As", "As", "As", "As", "As", "As", "In", "In", "In", "In", "In", "In", "As", "As", "As", "As", "As", "As", "Al", "Al", "Al", "Al", "Al", "Al", "As", "As", "As", "As", "As", "As", "In", "In", "In", "In", "In", "In", "As", "As", "As", "As", "As", "As", "Al", "Al", "Al", "Al", "Al", "Al", "As", "As", "As", "As", "As", "As", "In", "In", "In", "In", "In", "In", "As", "As", "As", "As", "As", "As", "Al", "Al", "Al", "Al", "Al", "Al", "Dy", "Dy", "Dy", "Dy", "Dy", "Dy", "As", "As", "As", "As", "As", "As", "Dy", "Dy", "Dy", "Dy", "Dy", "Dy", "Dy", "Dy", "Dy", "As", "Dy", "Dy", "Dy", "Dy", "Dy", "Dy", "Dy", "Dy", "Dy", "Dy"], "cartesian_positions_angstrom": [[0.44, 1.685, -15.786], [0.855, 7.769, -15.643], [-5.327, 11.093, -14.983], [-2.448, 10.266, -15.091], [-2.212, 7.382, -14.875], [4.004, 7.413, -14.699], [-1.739, 12.998, -14.731], [-2.765, 4.253, -14.483], [-5.378, 7.785, -13.985], [1.124, 5.953, -13.28], [0.261, 9.699, -13.443], [-5.909, 11.653, -12.265], [2.961, 8.156, -12.296], [-0.415, 2.619, -13.14], [-1.381, 7.693, -12.116], [-3.378, 9.927, -12.304], [-1.292, 11.906, -12.113], [-3.677, 13.652, -11.821], [-4.031, 6.155, -11.68], [1.2, 11.513, -11.033], [-0.846, 5.155, -11.005], [-5.876, 11.915, -9.452], [1.918, 8.683, -9.805], [-1.909, 7.979, -9.337], [-6.806, 8.83, -11.001], [-0.064, 2.176, -8.872], [-4.379, 9.301, -9.622], [-1.986, 14.739, -9.724], [0.328, 6.302, -8.626], [-3.911, 5.958, -8.675], [-0.258, 10.279, -8.614], [-2.725, 11.596, -9.489], [0.032, 12.297, -7.231], [-4.394, 8.058, -7.427], [-4.033, 12.637, -7.192], [-0.004, 0.184, -7.377], [-0.025, 4.185, -7.317], [-0.0, 8.304, -6.997], [3.736, 6.349, -8.908], [-2.001, 12.484, -5.846], [-6.308, 8.318, -5.935], [-6.227, 12.417, -5.942], [2.136, 8.349, -5.866], [-2.047, 4.144, -5.914], [-2.244, 8.301, -5.961], [-2.078, 10.389, -4.298], [-6.233, 6.233, -4.298], [-6.233, 10.389, -4.298], [2.078, 6.233, -4.298], [2.078, 10.389, -4.298], [-2.078, 6.233, -4.298], [0.0, 10.389, -2.695], [-4.156, 6.233, -2.695], [-4.156, 10.389, -2.695], [-4.156, 14.545, -2.695], [0.0, 2.078, -2.695], [0.0, 6.233, -2.695], [0.0, 12.467, -1.348], [-4.156, 8.311, -1.348], [-4.156, 12.467, -1.348], [0.0, 0.0, -1.348], [0.0, 4.156, -1.348], [0.0, 8.311, -1.348], [-2.078, 12.467, 0.0], [-6.233, 8.311, 0.0], [-6.233, 12.467, 0.0], [2.078, 8.311, 0.0], [-2.078, 4.156, 0.0], [-2.078, 8.311, 0.0], [-2.078, 10.389, 1.603], [-6.233, 6.233, 1.603], [-6.233, 10.389, 1.603], [2.078, 6.233, 1.603], [2.078, 10.389, 1.603], [-2.078, 6.233, 1.603], [0.0, 10.389, 3.206], [-4.156, 6.233, 3.206], [-4.156, 10.389, 3.206], [-4.156, 14.545, 3.206], [0.0, 2.078, 3.206], [0.0, 6.233, 3.206], [0.0, 12.467, 4.554], [-4.156, 8.311, 4.554], [-4.156, 12.467, 4.554], [0.0, 0.0, 4.554], [0.0, 4.156, 4.554], [0.0, 8.311, 4.554], [-2.079, 12.477, 5.956], [-6.242, 8.298, 5.916], [-6.241, 12.453, 5.872], [2.086, 8.305, 5.87], [-2.069, 4.17, 5.921], [-2.08, 8.293, 5.954], [2.042, 6.222, 7.463], [-6.24, 10.401, 7.5], [2.093, 10.363, 7.481], [-2.076, 10.381, 7.565], [-2.077, 6.205, 7.604], [-2.117, 14.574, 7.59], [-4.266, 14.48, 9.255], [-0.0, 2.098, 9.208], [-4.214, 10.392, 9.257], [-4.182, 6.261, 9.333], [0.058, 6.314, 9.288], [0.074, 10.352, 9.224], [-3.392, 12.432, 10.375], [-7.772, 8.287, 10.351], [-0.787, 8.373, 10.444], [-0.712, 4.193, 10.315], [-0.497, 12.403, 10.469], [-3.575, 8.369, 10.527], [-6.204, 10.407, 11.876], [1.996, 6.251, 11.807], [1.964, 10.381, 11.907], [-6.2, 6.426, 12.019], [-2.149, 6.061, 12.141], [-2.108, 10.436, 12.366], [-4.353, 12.531, 12.69], [3.995, 8.295, 12.763], [-0.036, 8.278, 12.811], [0.037, 4.085, 12.698], [0.098, 12.377, 12.927], [-4.224, 8.356, 12.999], [2.0, 8.269, 14.844], [-6.7, 8.893, 15.133], [-3.926, 10.717, 14.977], [-4.724, 5.918, 15.031], [-1.913, 7.813, 15.049], [-3.926, 14.344, 14.892], [-1.755, 3.999, 15.168], [-0.358, 10.628, 15.269], [1.619, 4.365, 15.158], [-4.229, 8.331, 16.824], [0.243, 7.594, 17.401], [-2.38, 12.472, 17.493], [-0.662, 1.182, 17.658], [-3.12, 5.816, 17.898], [-5.574, 10.769, 18.011], [-5.238, 14.367, 17.964], [0.708, 10.883, 18.545], [-6.202, 7.301, 18.637], [0.064, 4.503, 18.482], [-2.38, 9.335, 18.834]]}}, {"contact_face": "(0001)", "contact_strains_percent": [-2.9, -6.6], "area_angstrom2": 51.8, "formula": "Al12As27Dy30In11", "electron_barrier_eV": 0.37, "hole_barrier_eV": 0.99, "interface_energy_J_per_m2": null, "rough_electron_barriers_at_the_semiconductors_upper_and_lower_faces_from_the_field_in_its_middle_eV": [0.79, -0.05], "depth_of_the_deepest_atom_whose_bonding_differs_from_the_bulks_angstrom": 4.4, "k_mesh": [6, 4, 1], "largest_force_eV_per_angstrom": 0.113, "relaxation_settled": true, "thickest_mixed_layer_angstrom": 4.5, "contact_atoms": 30, "contact_atoms_over_3.6_angstrom_from_the_semiconductors": 10, "structure_from_the_learned_potential": {"lattice_angstrom": [[4.156, 4.156, 0.0], [-8.311, 4.156, 0.0], [2.874, 1.438, 40.979]], "species": ["Dy", "Dy", "Dy", "Dy", "Dy", "As", "As", "As", "Dy", "Dy", "Dy", "In", "Dy", "Dy", "As", "As", "As", "In", "Al", "Al", "Al", "As", "As", "As", "In", "In", "In", "As", "As", "As", "Al", "Al", "Al", "As", "As", "As", "In", "In", "In", "As", "As", "As", "Al", "Al", "Al", "As", "As", "As", "In", "Al", "In", "In", "Al", "Dy", "Dy", "As", "As", "As", "Al", "Dy", "Dy", "Dy", "As", "As", "As", "Dy", "Dy", "Dy", "Dy", "Dy", "Dy", "Dy", "Dy", "Dy", "Dy", "Dy", "Dy", "Dy", "Dy", "Dy"], "cartesian_positions_angstrom": [[-5.115, 5.165, -15.866], [0.686, 3.594, -15.262], [-2.526, 2.642, -15.142], [-0.131, 0.196, -15.367], [-1.824, 6.03, -15.327], [-6.283, 4.102, -13.462], [2.053, 4.312, -12.756], [-1.962, 4.103, -12.71], [-4.194, 6.178, -12.707], [0.145, 1.979, -12.099], [-4.392, 2.233, -11.98], [-5.577, 4.966, -10.276], [2.309, 4.049, -9.836], [-2.186, 4.232, -9.784], [-2.937, 7.077, -10.428], [-0.039, 2.244, -8.998], [-3.973, 1.83, -8.97], [-4.073, 6.262, -8.237], [-4.175, 3.776, -7.325], [-0.024, 0.358, -7.24], [0.02, 4.125, -7.311], [-6.225, 4.149, -5.956], [2.057, 4.197, -5.905], [-2.076, 4.109, -5.955], [-2.078, 6.233, -4.298], [-6.233, 6.233, -4.298], [-2.078, 2.078, -4.298], [-4.156, 2.078, -2.695], [-4.156, 6.233, -2.695], [0.0, 2.078, -2.695], [-4.156, 4.156, -1.348], [0.0, 0.0, -1.348], [0.0, 4.156, -1.348], [-6.233, 4.156, 0.0], [2.078, 4.156, 0.0], [-2.078, 4.156, 0.0], [-2.078, 6.233, 1.603], [-6.233, 6.233, 1.603], [-2.078, 2.078, 1.603], [-4.156, 2.078, 3.206], [-4.156, 6.233, 3.206], [0.0, 2.078, 3.206], [-4.156, 4.156, 4.554], [0.0, 0.0, 4.554], [0.0, 4.156, 4.554], [-6.268, 4.069, 5.999], [2.073, 4.095, 5.844], [-2.052, 4.279, 5.973], [-1.851, 2.071, 7.368], [-4.09, 8.037, 7.736], [1.839, 2.089, 7.645], [-1.852, 6.116, 8.017], [-3.568, 2.112, 9.607], [-0.377, 2.042, 10.052], [-4.436, 6.191, 10.153], [1.66, 4.192, 10.902], [-2.657, 3.965, 10.988], [-6.724, 4.179, 11.016], [1.691, 2.107, 12.223], [-0.603, 4.147, 13.183], [-4.643, 4.02, 13.233], [3.691, 4.185, 13.342], [-2.524, 6.279, 14.292], [-2.623, 1.896, 14.317], [1.39, 2.097, 14.604], [-0.409, 6.067, 16.456], [-1.0, 2.661, 16.52], [-6.947, 4.227, 16.555], [-3.73, 5.212, 16.616], [2.101, 3.8, 16.683], [0.243, 4.154, 19.624], [-0.562, 0.835, 19.632], [-2.253, 6.605, 19.604], [-3.06, 3.268, 19.522], [-5.594, 5.83, 19.551], [-2.552, 1.381, 22.69], [0.816, 2.197, 22.673], [-4.93, 3.948, 22.494], [-1.635, 4.649, 22.54], [-4.203, 7.248, 22.535]]}, "structure_relaxed_in_r2scan": {"lattice_angstrom": [[4.156, 4.156, 0.0], [-8.311, 4.156, 0.0], [2.908, 1.459, 40.778]], "species": ["Dy", "Dy", "Dy", "Dy", "Dy", "As", "As", "As", "Dy", "Dy", "Dy", "In", "Dy", "Dy", "As", "As", "As", "In", "Al", "Al", "Al", "As", "As", "As", "In", "In", "In", "As", "As", "As", "Al", "Al", "Al", "As", "As", "As", "In", "In", "In", "As", "As", "As", "Al", "Al", "Al", "As", "As", "As", "In", "Al", "In", "In", "Al", "Dy", "Dy", "As", "As", "As", "Al", "Dy", "Dy", "Dy", "As", "As", "As", "Dy", "Dy", "Dy", "Dy", "Dy", "Dy", "Dy", "Dy", "Dy", "Dy", "Dy", "Dy", "Dy", "Dy", "Dy"], "cartesian_positions_angstrom": [[-5.147, 5.252, -15.834], [0.601, 3.659, -15.115], [-2.592, 2.672, -15.196], [-0.157, 0.196, -15.284], [-1.846, 6.032, -15.294], [-6.252, 4.083, -13.41], [2.099, 4.317, -12.707], [-1.844, 4.085, -12.784], [-4.187, 6.128, -12.677], [0.244, 1.906, -12.03], [-4.354, 2.22, -11.995], [-5.438, 4.909, -10.28], [2.347, 3.99, -9.834], [-2.214, 4.252, -9.837], [-2.993, 7.109, -10.399], [-0.076, 2.256, -8.995], [-3.954, 1.805, -9.016], [-4.052, 6.267, -8.151], [-4.177, 3.754, -7.334], [-0.038, 0.392, -7.214], [-0.003, 4.122, -7.351], [-6.233, 4.152, -5.954], [2.023, 4.196, -5.911], [-2.082, 4.11, -5.961], [-2.078, 6.233, -4.298], [-6.233, 6.233, -4.298], [-2.078, 2.078, -4.298], [-4.156, 2.078, -2.695], [-4.156, 6.233, -2.695], [0.0, 2.078, -2.695], [-4.156, 4.156, -1.348], [0.0, 0.0, -1.348], [0.0, 4.156, -1.348], [-6.233, 4.156, 0.0], [2.078, 4.156, 0.0], [-2.078, 4.156, 0.0], [-2.078, 6.233, 1.603], [-6.233, 6.233, 1.603], [-2.078, 2.078, 1.603], [-4.156, 2.078, 3.206], [-4.156, 6.233, 3.206], [0.0, 2.078, 3.206], [-4.156, 4.156, 4.554], [0.0, 0.0, 4.554], [0.0, 4.156, 4.554], [-6.273, 4.067, 5.98], [2.075, 4.105, 5.847], [-2.052, 4.286, 5.957], [-1.809, 2.082, 7.368], [-3.988, 8.001, 7.79], [1.876, 2.102, 7.625], [-1.818, 6.054, 8.1], [-3.498, 2.054, 9.596], [-0.334, 1.995, 10.063], [-4.466, 6.19, 10.135], [1.665, 4.158, 10.918], [-2.662, 3.93, 11.0], [-6.782, 4.151, 11.098], [1.737, 2.099, 12.236], [-0.589, 4.14, 13.175], [-4.636, 4.039, 13.202], [3.686, 4.157, 13.382], [-2.461, 6.31, 14.338], [-2.617, 1.902, 14.307], [1.355, 2.098, 14.588], [-0.391, 6.087, 16.5], [-1.062, 2.678, 16.573], [-6.949, 4.269, 16.616], [-3.735, 5.252, 16.609], [2.088, 3.74, 16.723], [0.235, 4.141, 19.617], [-0.576, 0.846, 19.608], [-2.275, 6.598, 19.62], [-3.09, 3.273, 19.513], [-5.604, 5.845, 19.562], [-2.548, 1.393, 22.574], [0.81, 2.197, 22.6], [-4.943, 3.97, 22.367], [-1.662, 4.654, 22.465], [-4.236, 7.266, 22.453]]}}], "notes_on_the_results": {"why_null": "Values of interface_energy_J_per_m2 and interface_energy_with_no_reservoir_J_per_m2 that aren't known to be sound are left out.", "notes": ["in cells 1 and 2 the two interfaces together are rich in the semiconductor's anions, as the search could choose among a face's endings and add atoms; a real contact with fewer to draw on could have another barrier", "at electron barriers under 0.08 eV the Fermi level is inside r²SCAN's own conduction band, whose electrons may hold the barrier up", "in all of its cells the two crystals have mixed, so the interface isn't abrupt: the barrier there is that of the mixed layer found, and not of the contact's own crystal and face, and the interface energy includes the heat of that reaction, as far as this thin cell and short search let it go", "the search could add or remove atoms at the chemical potentials given, as if from a reservoir", "along (001) this ordered alloy is a stack of pure planes, and the search tried only three of each face's four endings, so which parent compound's layer meets the contact, and a surplus of up to a plane, may come from that limit or from only a slight preference"]}, "run_times": ["structure search with the learned potential PET-MAD, 2 runs (80 to 143 atoms): 257 to 403 s each on 16 vCPUs (Intel Xeon).", "r²SCAN relaxation in our DFT code, 2 runs (80 to 143 atoms): 65 to 308 s each on 16 vCPUs (AMD EPYC, Intel Xeon).", "r²SCAN single point in our DFT code (143 atoms): 990 s on 16 vCPUs (AMD EPYC).", "r²SCAN single point in our DFT code (80 atoms): 180 s on 16 vCPUs (AMD EPYC)."]}